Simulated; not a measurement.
{"formula": "CsLa(SO4)2", "space_group": "P2_1/c", "property": "elastic stiffness", "method": {"name": "r²SCAN, from the stresses under strains of about 1% with the atoms relaxed, at 0 K", "program": "dft", "known_error": "In our tests of r²SCAN on semiconductors and insulators without moments, the bulk modulus was typically 6% from the measured one (167 crystals), and the shear modulus 4%, mostly too high (57)."}, "notes": ["The constants are the independent ones, in Voigt's notation, with x along a and y in the plane of a and b.", "The first three moduli are a polycrystal's, as Hill's means of Reuss's and Voigt's bounds, and they give the sound speeds and the Debye temperature. The hydrostatic bulk modulus is a single crystal's, in the limit of zero pressure. The minimum conductivity is Cahill's estimate of what vibrations alone would carry in the same solid fully disordered, at high temperature, and isn't the crystal's.", "An elastically stable crystal can still have unstable vibrations.", "The remaining notes are on the crystal's structure and ground state.", "The gap in r²SCAN is typically 20 to 30% too narrow, by our tests."], "structure": {"cell": {"a": 7.975, "b": 5.522, "c": 18.755, "beta": 113.56}, "sites": [["Cs", "4e", 0.0221, 0.2309, 0.3849], ["La", "4e", 0.4944, 0.687, 0.3632], ["S", "4e", 0.2965, 0.2336, 0.2535], ["S", "4e", 0.3483, 0.7566, 0.5213], ["O", "4e", 0.215, 0.0552, 0.7766], ["O", "4e", 0.2222, 0.2113, 0.1679], ["O", "4e", 0.2394, 0.5625, 0.5374], ["O", "4e", 0.264, 0.0095, 0.2886], ["O", "4e", 0.3, 0.7208, 0.9369], ["O", "4e", 0.3112, 0.5083, 0.0506], ["O", "4e", 0.457, 0.1882, 0.9369], ["O", "4e", 0.4981, 0.2185, 0.7809]], "relaxed_in": "r²SCAN", "starting_structure": "a measured one from the Crystallography Open Database"}, "values": {"bulk_modulus_GPa": 30.6, "shear_modulus_GPa": 16.5, "young_modulus_GPa": 42.0, "poisson_ratio": 0.27, "elastically_stable": true, "elastic_constants_GPa": {"C11": 37.5, "C12": 17.9, "C13": 22.8, "C22": 64.8, "C23": 30.1, "C33": 56.1, "C44": 29.4, "C55": 17.3, "C66": 13.9, "C15": -7.9, "C25": -0.7, "C35": -9.2, "C46": -2.2}, "density_g_per_cm3": 4.07, "hydrostatic_bulk_modulus_GPa": 27.8, "bulk_modulus_bounds_GPa": [27.8, 33.3], "shear_modulus_bounds_GPa": [15.1, 18.0], "universal_anisotropy_index": 1.2, "bulk_over_shear_modulus": 1.85, "young_moduli_along_x_y_z_GPa": [26.2, 45.8, 33.8], "linear_compressibilities_along_x_y_z_per_TPa": [22.0, 5.68, 8.22], "longitudinal_sound_speed_km_per_s": 3.59, "transverse_sound_speed_km_per_s": 2.01, "mean_sound_speed_km_per_s": 2.24, "debye_temperature_K": 266, "minimum_lattice_thermal_conductivity_W_per_m_K": 0.67}, "measured": ["Measured: density 4.19 g/cm³ (monoclinic).", "Measured: density 4.13 g/cm³ (monoclinic, calculated from X-ray cell)."], "ground_state": {"method": "r²SCAN", "program": "dft", "energy_above_hull_meV_per_atom": 0, "magnetic_order": "none"}, "run_times": {"this_property": ["r²SCAN relaxation in a fixed cell for the elastic constants, 9 runs (48 atoms, 24 k-points): from 20 s (3 steps) to 2.2 min (8 steps) on 16 vCPUs, summing to 7.1 min."]}}